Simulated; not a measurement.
{"formula": "Y2C", "space_group": "R-3m", "property": "a calculation that gave no result", "of": {"calculation": "a search for hops in a learned potential", "settings": {"ion": "Y", "by": "interstitial"}}, "method": {"name": "a search for hops in a learned potential, for the crystal as relaxed in r²SCAN+rVV10", "program": "UPET 0.3.1, and the DFT code"}, "caution": "The crystal's structure or ground state is in some doubt; see the notes after the results.", "structure": {"cell": {"a": 3.609, "c": 18.311}, "sites": [["Y", "6c", 0, 0, 0.2601], ["C", "3a", 0, 0, 0]], "relaxed_in": "r²SCAN+rVV10", "starting_structure": "a measured one from the Crystallography Open Database"}, "ground_state": {"method": "r²SCAN+rVV10", "program": "dft", "energy_above_hull_meV_per_atom": 0, "magnetic_order": "ferromagnetic"}, "notes_on_the_results": {"notes": ["No barrier is given for interstitial Y, since the search in the learned potential failed to reach the saddle of a hop that may decide the barrier. So DFT had no sound path to calculate. The search ran in the learned potential PET-OMat, in a supercell of 48 atoms that repeats every 10.3 Å, with the crystal's lattice held. The interstitial and its saddles were then relaxed again in a cell of 192 atoms (17.8 Å), whose energies are given. The interstitial can rest in several forms. Form A is at (0.04, 0.08, 0.14), with 1 C at 2.36 Å and 4 Y at 2.68 to 2.84 Å. Form B, which is 0.10 eV higher, is at (0.33, 0.67, 0.17), with 6 C at 3.75 to 3.90 Å and 6 Y at 2.78 to 2.92 Å. Energies are counted from the interstitial's lowest form. The interstitial's lowest hops are one from form A to form B, of 1.98 Å, with its saddle at 0.24 eV; one from form A to form A, in which 2 atoms move together, by 4.46 and 4.10 Å, at 0.42 eV; one from form A to form A, in which 2 atoms move together, by 2.61 and 2.29 Å, at 0.42 eV; one from form A to form A, in which 2 atoms move together, by 4.10 and 2.61 Å, at 0.49 eV; one from form A to form B, in which 2 atoms move together, by 4.40 and 2.31 Å, at 1.19 eV. Of 40 candidate hops, 20 were followed to a saddle, and 9 of those proved to be several hops in a row. As the potential relaxes them, without DFT, the hops that it followed to a saddle cross the crystal in the ab plane at 0.24 eV, which is at best an upper limit. That figure doesn't count as a value. As the potential relaxes it, a form of the interstitial has equivalent places 0.4 Å apart, which the search counts as one. No saddle was sought for the step between them, so if the path needs that step, the barrier may be higher. Halfway along, and roughly relaxed by the potential in the smaller cell, one hop whose saddle wasn't reached lies at 0.31 eV. The search broke down there, so that is no result. Every barrier, place, length and energy here, but the perfect crystal's, comes from structures that the learned potential relaxed and DFT didn't. Fixed settings of the search for hops, unless a run says otherwise: BFGS relaxes the defect's forms to 0.015 eV/Å or for 150 steps, whichever comes first. Each hop is first relaxed halfway along, in up to 5 of the roomiest ways past the atoms in between. Only hops that may bear on a barrier, and a few more, get a band, by one of those ways. Another way gets one only if its middle lies below that band's top, so a lower way can be missed. A band starts with 5 to 9 images between its ends, and has springs of 1 eV/Å² and the improved tangent. FIRE moves it to 0.3 eV/Å or for 25 steps, and then, with its top image climbing and looser limits for the others, to 0.04 eV/Å or for 80 steps. A band that passes a resting place is split there. A top image that hasn't settled is then moved on its own, by BFGS. A hop is given up if its ends relax to other places, if over 0.12 eV/Å is left on its top image, or if an atom jumps over 2.2 Å between images. In a larger cell BFGS relaxes each form and saddle to 0.01 eV/Å or for 110 steps, with a saddle kept from moving along its band. Any band still running 120 minutes into the search is stopped, and so is any relaxation at 180 minutes. Within one search, any second potential only recalculates the energies, with no atom moved, and its figures aren't given here.", "The remaining notes are on the crystal's structure and ground state.", "Learned potentials relaxed some other structures of this formula and put them higher, and DFT didn't calculate them, so one may still be lower.", "DFT often gives a metal weak moments that the real one lacks, so this one's may not be real."]}, "run_times": {"this_calculation": ["The learned potential PET-OMat, relaxations and nudged elastic bands for an interstitial's hops, then single points of the smaller cell in MACE-MPA-0 (49 atoms, at least 20 paths, minima and saddles relaxed again with 193 atoms): 44 min on 16 vCPUs (AMD EPYC)."]}}